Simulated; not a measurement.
{"formula": "C12H36Cl3CrO6S6", "space_group": "R-3", "property": "refractive index and optical absorption", "method": {"name": "r²SCAN+rVV10 by independent particles, moved to HSE06's gap, without excitons, local fields, phonons or spin–orbit coupling", "program": "dft", "known_error": "We have no test on magnets, and in our tests on 54 other crystals with direct gaps over 1.2 eV, it missed the refractive index measured below the gap by 3% on average."}, "notes": ["In a magnet one shift for all transitions is crude, and those within an ion's own shell, which colour many such crystals, are missing.", "The onsets share the error of HSE06's gap. In our tests on 44 magnetic insulators of 3d metals, HSE06 missed the measured gap, mostly an edge of absorption, by 0.7 eV on average, and was usually too wide.", "The remaining notes are on the crystal's structure and ground state.", "Without a U, the gap in r²SCAN+rVV10 of a compound with moments on an open d shell can be several times too narrow.", "r²SCAN+rVV10 can choose the wrong magnetic order, or give one to a crystal that really has none."], "caution": "Some of these results are doubtful; see the notes after them.", "values": {"refractive_index_at_long_wavelengths": 1.66, "electronic_permittivity": 2.76, "refractive_index_at_589_nm": 1.68, "refractive_index_at_589_nm_by_polarisation": {"across c": 1.68, "along c": 1.69}, "birefringence_at_long_wavelengths": 0.01, "birefringence_at_589_nm": 0.01, "abbe_number": 47, "onset_of_direct_absorption_at_1_per_μm_eV": 5.03, "onset_above_band_gap_eV": 0.25, "onset_of_direct_absorption_at_10_per_μm_eV": 5.84, "direct_absorption_at_589_nm_per_μm": 0, "efficiency_of_an_ideal_solar_cell_0.5_μm_thick_by_direct_absorption_percent": 0.0}, "structure": {"cell": {"a": 10.494, "c": 20.639}, "sites": [["Cr", "3a", 0, 0, 0], ["H", "18f", 0.0175, 0.2544, 0.6809], ["H", "18f", 0.0147, 0.8047, 0.1871], ["H", "18f", 0.0429, 0.6275, 0.4833], ["H", "18f", 0.0488, 0.4368, 0.9588], ["H", "18f", 0.0345, 0.2602, 0.4925], ["H", "18f", 0.0448, 0.8539, 0.3909], ["C", "18f", 0.0153, 0.7474, 0.3693], ["C", "18f", 0.0235, 0.7247, 0.1561], ["O", "18f", 0.0416, 0.1725, 0.9463], ["S", "18f", 0.0543, 0.5801, 0.7456], ["Cl", "3b", 0, 0, 0.5], ["Cl", "6c", 0, 0, 0.2501]], "relaxed_in": "r²SCAN+rVV10", "starting_structure": "a measured one from the Crystallography Open Database"}, "ground_state": {"method": "r²SCAN+rVV10", "program": "dft", "energy_above_hull_meV_per_atom": 128, "magnetic_order": "ferromagnetic", "kind_of_order_is_decided_in_this_method": false}, "notes_on_the_results": {"notes": ["Every transition is moved up by 1.34 eV, which makes the least direct gap 4.79 eV, as in HSE06. That is also its band gap, to within 0.02 eV.", "The transition across r²SCAN+rVV10's least direct gap, at Γ, is forbidden or nearly so: its Kane energy 2|p|²/m is under 0.01 eV. The first transition at that point whose mean Kane energy is 1 eV or more lies 1.17 eV higher.", "Some polarisation reaches 1 per μm at 4.99 eV, but from 5.09 to 5.50 eV none does, and only at 5.51 eV do they all. By axis, it is first reached at 5.51 eV across c and 4.99 eV along c. In between, the strongest absorption falls back to 0.08 per μm, at 5.48 eV.", "Up to 12 eV, the mean ε₂, smoothed by 0.1 eV, has peaks of 0.71 at 5.9 eV, 2.7 at 8.7 eV, 2.6 at 9.6 eV and 3.3 at 11.6 eV.", "A weaker band lies below the main absorption, and the onset at 1 per μm may be either's.", "The remaining notes are on the crystal's structure and ground state.", "The magnetic order is undecided, since the lowest states are too close to rank with confidence. The spins lie 9.2 Å or more apart and hardly couple, so they would be paramagnetic at all but the lowest temperatures."]}, "run_times": {"this_property": ["HSE06 single point with band energies (64 atoms, 9 k-points, bands at 4 k-points, spin-polarised): 3.1 min on 16 vCPUs (Intel Xeon).", "r²SCAN+rVV10 single point with independent-particle optics (64 atoms, 4×4×4 k-mesh, 259 bands, k·p interpolation between the k-points, spin-polarised): 60 s on 16 vCPUs (AMD EPYC).", "r²SCAN+rVV10 single point with independent-particle optics (64 atoms, 4×4×4 k-mesh, 1 k-point for the optics, 95 empty bands, spin-polarised): 54 s on 16 vCPUs (AMD EPYC).", "Together these used 79 vCPU-minutes."]}}